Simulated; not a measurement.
{"series": "Loss of X from In(OH)2X as a radical, in the gas", "what_changes": "the ligand X", "about": "These values are gathered from the members' own records, and the series may have further members that aren't given here. A pair of members is compared in the methods that have both. The methods disagree on it if two put it in opposite orders, each by more than any stated margin, and it's otherwise too close to tell if one is within that margin. Signs are counted likewise. A percentage is null where the mean size is within the margin. Agreement between methods doesn't show that they're right.", "quantities": [{"quantity": "the reaction's enthalpy at 298 K, in kJ/mol", "methods_and_checks": ["Single points, in Gaussian bases, on PBE0-D3(BJ) structures, with shared vibrational and spin–orbit terms. CCSD(T) is in a triple-zeta basis, with MP2's correction to quadruple zeta. A member may never have been made. The check that follows covers only the members that are marked as within it. On 36 measured main-group bond enthalpies (nearly all to H, halogens or alkyls, and none of them to Ga or In), ωB97M-V is off by a mean of 10 kJ/mol (3.1%), and passes the marks that were set beforehand."], "members": [{"member": "InMe(OH)2 (X = Me)", "ωB97M-V": 264.7, "PBE0-D3(BJ)": 250.4, "r²SCAN-D4": 230.7, "ωB97M(2)": 265.2, "CCSD(T)": 262.7}, {"member": "InF(OH)2 (X = F)", "ωB97M-V": 448.4, "PBE0-D3(BJ)": 431.1, "r²SCAN-D4": 437.6, "ωB97M(2)": 447.5, "CCSD(T)": 447.1}, {"member": "InCl(OH)2 (X = Cl)", "ωB97M-V": 370.9, "PBE0-D3(BJ)": 361.8, "r²SCAN-D4": 359.8, "ωB97M(2)": 368.2, "CCSD(T)": 364.2}, {"member": "In(NMe2)(OH)2 (X = NMe2, dimethylamido)", "ωB97M-V": 222.8, "PBE0-D3(BJ)": 205.5, "r²SCAN-D4": 189.5, "ωB97M(2)": 230.2, "CCSD(T)": 231.4}, {"member": "In(OH)3 (X = OH, hydroxo)", "ωB97M-V": 345.8, "PBE0-D3(BJ)": 329.1, "r²SCAN-D4": 326.3, "ωB97M(2)": 350.6, "CCSD(T)": 349.4}], "agreement": {"margin": 4.0, "all methods": {"on_each_member's_sign": {"agree": 5, "disagree": 0}, "on_each_pair's_order": {"agree": 10, "disagree": 0}}, "PBE0-D3(BJ) against ωB97M-V": {"on_each_member's_sign": {"agree": 5, "disagree": 0}, "on_each_pair's_order": {"agree": 10, "disagree": 0}, "mean_difference": -14.9, "mean_absolute_difference_as_percent_of_the_mean_size": 4.5, "mean_absolute_difference_in_changes_between_members_as_percent_of_their_mean_size": 3.5}, "r²SCAN-D4 against ωB97M-V": {"on_each_member's_sign": {"agree": 5, "disagree": 0}, "on_each_pair's_order": {"agree": 10, "disagree": 0}, "mean_difference": -21.7, "mean_absolute_difference_as_percent_of_the_mean_size": 6.6, "mean_absolute_difference_in_changes_between_members_as_percent_of_their_mean_size": 12.3}, "ωB97M(2) against ωB97M-V": {"on_each_member's_sign": {"agree": 5, "disagree": 0}, "on_each_pair's_order": {"agree": 10, "disagree": 0}, "mean_difference": 1.82, "mean_absolute_difference_as_percent_of_the_mean_size": 1.0, "mean_absolute_difference_in_changes_between_members_as_percent_of_their_mean_size": 4.6}, "CCSD(T) against ωB97M-V": {"on_each_member's_sign": {"agree": 5, "disagree": 0}, "on_each_pair's_order": {"agree": 10, "disagree": 0}, "mean_difference": 0.44, "mean_absolute_difference_as_percent_of_the_mean_size": 1.3, "mean_absolute_difference_in_changes_between_members_as_percent_of_their_mean_size": 6.5}}}, {"quantity": "the length of the bond that breaks, in Å", "methods_and_checks": ["Relaxed in PBE0-D3(BJ), in the DFT code. On 33 measured gas-phase bond lengths, PBE0-D3(BJ) is off by a mean of 0.009 Å (0.5%), and passes the marks that were set beforehand."], "members": [{"member": "InMe(OH)2 (X = Me)", "PBE0-D3(BJ)": 2.122}, {"member": "InF(OH)2 (X = F)", "PBE0-D3(BJ)": 1.953}, {"member": "InCl(OH)2 (X = Cl)", "PBE0-D3(BJ)": 2.323}, {"member": "In(NMe2)(OH)2 (X = NMe2, dimethylamido)", "PBE0-D3(BJ)": 1.988}, {"member": "In(OH)3 (X = OH, hydroxo)", "PBE0-D3(BJ)": 1.974}]}]}